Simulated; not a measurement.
{"formula": "Ti5Ge3", "space_group": "P6_3/mcm", "property": "phonon spectrum", "method": {"name": "harmonic phonons by finite displacements in r²SCAN", "program": "The DFT code for the forces and phonopy 4.13 for the interpolation, with our own scripts for the force constants and sums", "known_error": "In our tests on crystals that r²SCAN makes metals without moments, the entropy at 298 K was typically 2% from the measured one and at worst 13% too low (13 crystals), the highest optical frequency at Γ, without any longitudinal shift, typically 4% and at worst 14% (14), and the zone's boundary wasn't tested."}, "notes": ["The force constants are from frozen waves at 4 distinct wavevectors, on a superlattice that is at least 10 Å across.", "The electrons are smeared by 0.15 eV, which weakens any anomaly that comes from the Fermi surface.", "The sums over the modes are given whether or not the crystal survives to each temperature, and leave out anharmonicity, thermal expansion and the electrons' part.", "The k-points can move a metal's low modes far: in our tests a denser mesh raised one by half in one metal, and made a large imaginary one real in another.", "An instability that the Fermi surface causes between the calculated wavevectors could be missed, as could a weak one to a uniform strain.", "The Debye temperature is that of a Debye spectrum with the same mean frequency, and can lie far from the usual one, which rests on the sound waves.", "The dispersion's lines are in the reciprocal axes of the conventional cell, and run from Γ up to the wave that doubles the primitive cell. A point with * is interpolated, which is least sure for the lowest branches, and can make a real mode imaginary."], "structure": {"cell": {"a": 7.549, "c": 5.194}, "sites": [["Ti", "4d", "1/3", "2/3", 0], ["Ti", "6g", 0.251, 0, 0.25], ["Ge", "6g", 0.6108, 0, 0.25]], "relaxed_in": "r²SCAN", "starting_structure": "a measured one from the Crystallography Open Database"}, "values": {"has_imaginary_modes": false, "highest_frequency_cm-1": 378, "optical_frequencies_at_gamma_cm-1": [102, 102, 125, 125, 143, 143, 145, 149, 160, 173, 175, 175, 178, 178, 195, 204, 209, 209, 210, 210, 211, 211, 215, 215, 219, 225, 232, 246, 248, 277, 277, 281, 281, 294, 294, 296, 296, 301, 301, 308, 309, 316, 316, 368, 378], "frequencies_at_zone_boundary_cm-1": {"M": [76, 79, 103, 104, 105, 120, 127, 127, 131, 133, 139, 141, 144, 165, 192, 192, 193, 193, 205, 208, 208, 211, 215, 218, 219, 223, 225, 226, 227, 228, 228, 228, 268, 269, 274, 276, 281, 287, 293, 296, 301, 308, 308, 317, 318, 322, 374, 375], "A": [114, 114, 114, 114, 144, 144, 144, 144, 147, 147, 157, 157, 167, 167, 179, 179, 179, 179, 183, 183, 192, 192, 192, 192, 202, 202, 202, 202, 244, 244, 269, 269, 269, 269, 279, 279, 288, 288, 300, 300, 300, 300, 312, 312, 312, 312, 324, 324], "L": [118, 118, 119, 119, 137, 137, 137, 137, 154, 154, 156, 156, 166, 166, 176, 176, 179, 179, 184, 184, 191, 191, 193, 193, 216, 216, 219, 219, 220, 220, 269, 269, 270, 270, 282, 282, 283, 283, 290, 290, 294, 294, 315, 315, 321, 321, 322, 322]}, "dispersion_cm-1": {"(ζ, 0, 0)": {"ζ = 0": [0, 0, 0, 102, 102, 125, 125, 143, 143, 145, 149, 160, 173, 175, 175, 178, 178, 195, 204, 209, 209, 210, 210, 211, 211, 215, 215, 219, 225, 232, 246, 248, 277, 277, 281, 281, 294, 294, 297, 297, 301, 301, 308, 309, 316, 316, 368, 378], "ζ = 1/4*": [47, 47, 84, 103, 109, 117, 121, 126, 139, 143, 149, 151, 156, 166, 175, 185, 188, 202, 205, 209, 209, 210, 212, 212, 217, 220, 221, 223, 230, 230, 239, 242, 264, 271, 276, 279, 291, 293, 293, 295, 300, 303, 310, 316, 317, 318, 371, 377], "ζ = 1/2": [76, 79, 103, 104, 105, 120, 127, 127, 131, 133, 139, 141, 144, 165, 192, 192, 193, 193, 205, 208, 208, 211, 215, 218, 219, 223, 225, 226, 227, 228, 228, 228, 268, 269, 274, 276, 281, 287, 293, 296, 301, 308, 308, 317, 318, 322, 374, 375]}, "(ζ, ζ, 0)": {"ζ = 0": [0, 0, 0, 102, 102, 125, 125, 143, 143, 145, 149, 160, 173, 175, 175, 178, 178, 195, 204, 209, 209, 210, 210, 211, 211, 215, 215, 219, 225, 232, 246, 248, 277, 277, 281, 281, 294, 294, 297, 297, 301, 301, 308, 309, 316, 316, 368, 378], "ζ = 1/3*": [91, 91, 97, 97, 99, 106, 126, 126, 127, 132, 132, 159, 173, 178, 178, 188, 190, 190, 204, 209, 209, 210, 211, 211, 219, 222, 222, 224, 228, 228, 231, 231, 268, 272, 274, 278, 278, 288, 288, 297, 303, 308, 308, 317, 317, 324, 375, 375], "ζ = 1/2": [76, 79, 103, 104, 105, 120, 127, 127, 131, 133, 139, 141, 144, 165, 192, 192, 193, 193, 205, 208, 208, 211, 215, 218, 219, 223, 225, 226, 227, 228, 228, 228, 268, 269, 274, 276, 281, 287, 293, 296, 301, 308, 308, 317, 318, 322, 374, 375]}, "(0, 0, ζ)": {"ζ = 0": [0, 0, 0, 102, 102, 125, 125, 143, 143, 145, 149, 160, 173, 175, 175, 178, 178, 195, 204, 209, 209, 210, 210, 211, 211, 215, 215, 219, 225, 232, 246, 248, 277, 277, 281, 281, 294, 294, 297, 297, 301, 301, 308, 309, 316, 316, 368, 378], "ζ = 1/4*": [63, 63, 100, 118, 118, 129, 129, 145, 145, 145, 148, 158, 171, 176, 180, 180, 180, 180, 188, 198, 198, 204, 204, 206, 206, 209, 209, 215, 238, 240, 245, 253, 268, 268, 282, 282, 292, 292, 301, 301, 306, 306, 306, 314, 316, 316, 343, 355], "ζ = 1/2": [114, 114, 114, 114, 144, 144, 144, 144, 147, 147, 157, 157, 167, 167, 179, 179, 179, 179, 183, 183, 192, 192, 192, 192, 202, 202, 202, 202, 244, 244, 269, 269, 269, 269, 279, 279, 288, 288, 300, 300, 300, 300, 312, 312, 312, 312, 324, 324]}}, "density_of_states": {"bin_width_cm-1": 20, "percent_of_modes": [0, 0, 0, 1, 2, 6, 9, 6, 7, 12, 13, 7, 2, 9, 10, 10, 3, 1, 2]}, "mean_frequency_cm-1": 217, "mean_frequency_by_element_cm-1": {"Ti": 231, "Ge": 192}, "debye_temperature_of_the_mean_frequency_K": 416, "widest_gap_cm-1": 0, "zero_point_energy_meV_per_atom": 40.3, "vibrational_free_energy_meV_per_atom": {"50 K": 40, "100 K": 38, "200 K": 25, "298 K": 2, "600 K": -109, "1000 K": -316}, "vibrational_entropy_J_per_K_mol_atoms": {"50 K": 1.2, "100 K": 6.5, "200 K": 18.0, "298 K": 26.6, "600 K": 43.1, "1000 K": 55.7}, "isochoric_heat_capacity_J_per_K_mol_atoms": {"50 K": 3.6, "100 K": 12.2, "200 K": 20.2, "298 K": 22.6, "600 K": 24.3, "1000 K": 24.7}, "isochoric_specific_heat_at_298_K_J_per_g_K": 0.396, "mean_on_site_force_constant_N_per_m": {"Ti": 165, "Ge": 178}, "rms_displacement_along_one_axis_at_298_K_Å": {"Ti": 0.068, "Ge": 0.066}, "rms_displacement_along_one_axis_at_0_K_Å": {"Ti": 0.042, "Ge": 0.037}, "rms_displacement_by_axis_at_298_K_Å": {"Ti": {"c": 0.071, "perpendicular to c": 0.067}, "Ge": {"c": 0.073, "perpendicular to c": 0.063}}}, "ground_state": {"method": "r²SCAN", "program": "dft", "energy_above_hull_meV_per_atom": 0, "magnetic_order": "none"}, "notes_on_the_results": {"notes": ["The zone's boundary is listed only where a wave doubles the cell. The softest mode there has 54% of its kinetic energy on Ge and 46% on Ti, and moves the atoms mostly along c.", "The spectrum has no gap wider than 6 cm⁻¹."]}, "run_times": {"this_property": ["r²SCAN single point (16 atoms, 288 k-points): 34 s on 4 vCPUs (AMD EPYC).", "r²SCAN single point, 24 runs: from 28 s (16 atoms, 288 k-points) to 4.1 min (32 atoms, 144 k-points) on 16 vCPUs, summing to 42 min.", "phonopy, phonon spectrum and thermal properties from given force constants (16 atoms): 2 s on 4 vCPUs (Intel Xeon).", "phonopy, phonon density of states from given force constants (16 atoms): 1 s on 4 vCPUs (Intel Xeon).", "phonopy, phonon dispersion from given force constants (16 atoms): 1 s on 4 vCPUs (Intel Xeon).", "Together these used 11 vCPU-hours."]}}